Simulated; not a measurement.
{"formula": "AgAlCr4Se8", "space_group": "F-43m", "property": "refractive index and optical absorption", "method": {"name": "r²SCAN by independent particles, moved to HSE06's gap, without excitons, local fields, phonons or spin–orbit coupling", "program": "dft", "known_error": "We have no test on magnets, and in our tests on 54 other crystals with direct gaps over 1.2 eV, it missed the refractive index measured below the gap by 3% on average."}, "notes": ["In a magnet one shift for all transitions is crude, and those within an ion's own shell, which colour many such crystals, are missing.", "HSE06 can open a false gap in a magnetic chalcogenide, pnictide or intermetallic compound of V, Cr, Fe, Co or Ni that is really a metal, or make a real gap far too wide: in one of our tests three times the measured one.", "The onsets share the error of HSE06's gap. In our tests on 44 magnetic insulators of 3d metals, HSE06 missed the measured gap, mostly an edge of absorption, by 0.7 eV on average, and was usually too wide.", "The remaining notes are on the crystal's structure and ground state.", "r²SCAN can choose the wrong magnetic order, or give one to a crystal that really has none."], "caution": "Some of these results are doubtful; see the notes after them.", "values": {"refractive_index_at_long_wavelengths": 3.09, "electronic_permittivity": 9.52, "refractive_index_at_589_nm": 3.88, "abbe_number": null, "onset_of_direct_absorption_at_1_per_μm_eV": 1.77, "onset_above_band_gap_eV": 0.42, "onset_of_direct_absorption_at_10_per_μm_eV": 1.94, "direct_absorption_at_589_nm_per_μm": 17, "efficiency_of_an_ideal_solar_cell_0.5_μm_thick_by_direct_absorption_percent": 23.5}, "structure": {"cell": {"a": 10.638}, "sites": [["Ag", "4a", 0, 0, 0], ["Al", "4c", 0.25, 0.25, 0.25], ["Cr", "16e", 0.6285, 0.6285, 0.6285], ["Se", "16e", 0.3825, 0.3825, 0.3825], ["Se", "16e", 0.8615, 0.8615, 0.8615]], "relaxed_in": "r²SCAN", "starting_structure": "a calculated one, made by putting other elements into a structure from the Materials Project or the Crystallography Open Database and relaxing it with the learned potential PET-OMat"}, "ground_state": {"method": "r²SCAN", "program": "dft", "energy_above_hull_meV_per_atom": 0, "magnetic_order": "ferromagnetic"}, "notes_on_the_results": {"notes": ["Every transition is moved up by 0.47 eV, which makes the least direct gap 1.40 eV, as in HSE06. The band gap in HSE06 is 1.35 eV, and without phonons nothing is absorbed between the two.", "The transition across r²SCAN's least direct gap, at Γ, is allowed: its Kane energy 2|p|²/m is 1.08 eV, as a mean over polarisations. That is summed over the 3 transitions within about 0.03 eV of the lowest.", "Direct absorption that is under 1 per μm, but can still matter in a thick piece, begins at the least direct gap of 1.40 eV.", "Up to 8 eV, the mean ε₂, smoothed, has peaks of 8.9 at 2.6 eV, 9.7 at 4.3 eV and 9.0 at 5.5 eV.", "Light of 589 nm lies above the direct gap, so the index there is the real part of a complex one, which we haven't tested and which can change fast with the wavelength. The index doesn't rise from 656 nm to 486, where it is 3.96 and 3.46, so it has no Abbe number.", "Sunlight (AM1.5G) offers 34.8 mA/cm² above the band gap of 1.35 eV, of which a film 500 nm thick on a mirror, with no reflection at its front, absorbs 24.5 by direct transitions. With only the radiative loss of a perfect absorber with that gap, a film's efficiency would be 23.5%.", "The remaining notes are on the crystal's structure and ground state.", "Without a U, the gap in r²SCAN of a compound with moments on an open d shell can be several times too narrow."]}, "run_times": {"this_property": ["HSE06 single point with band energies (14 atoms, 3×3×3 k-mesh, bands at 4 k-points, spin-polarised): 86 s on 16 vCPUs (AMD EPYC).", "PBEsol+U single point, 6 runs (14 atoms, 2×2×2 k-mesh, spin-polarised): 9 to 15 s each on 4 vCPUs (AMD EPYC), summing to 71 s.", "PBEsol+U search for the lowest filling of the orbitals (14 atoms, 2×2×2 k-mesh, spin-polarised, light settings): 6 s on 4 vCPUs (AMD EPYC).", "HSE06 single point with band energies (14 atoms, 3×3×3 k-mesh, bands at 4 k-points, spin-polarised): 2.6 min on 16 vCPUs (AMD EPYC).", "r²SCAN single point with independent-particle optics, 2 runs (14 atoms, 128 k-points, spin-polarised): 68 s (1 k-point for the optics, 41 empty bands) and 13 min (78 empty bands) on 4 vCPUs (AMD EPYC).", "Together these used 2.1 vCPU-hours."]}}